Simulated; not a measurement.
{"formula": "Tl3Mg2VF9", "space_group": "P-3m1", "property": "band gap", "method": {"name": "HSE06, without phonons or spin–orbit coupling, but for the values that name the coupling", "program": "dft", "known_error": "In our tests on 44 magnetic insulators of 3d metals, HSE06 missed the measured gap, mostly an edge of absorption, by 0.7 eV on average, and was usually too wide."}, "notes": ["Excitations within a partly filled d shell can absorb light far below this gap.", "That is with the moments along c, and is only an estimate, since a magnet's band edges may be other states in the two methods.", "The remaining notes are on the crystal's structure and ground state.", "r²SCAN+U can choose the wrong magnetic order, or give one to a crystal that really has none."], "caution": "The crystal's structure or ground state is in some doubt; see the notes after the results.", "values": {"band_gap_eV": 2.9, "gap_type": "direct", "valence_top_at": "L", "conduction_bottom_at": "L", "least_direct_gap_eV": 2.9, "band_gap_with_spin_orbit_eV": 2.69, "sizes_of_the_largest_moments_within_atomic_spheres_μB": {"V": 2.31}}, "structure": {"cell": {"a": 5.815, "c": 7.134}, "sites": [["Tl", "1a", 0, 0, 0], ["Tl", "2d", "1/3", "2/3", 0.3359], ["Mg", "2d", "1/3", "2/3", 0.8393], ["V", "1b", 0, 0, 0.5], ["F", "3e", 0.5, 0, 0], ["F", "6i", 0.1707, 0.8293, 0.673]], "relaxed_in": "r²SCAN+U (U = 1 eV on V)", "starting_structure": "a calculated one from the Alexandria database"}, "ground_state": {"method": "r²SCAN+U", "program": "dft", "energy_above_hull_meV_per_atom": 7, "band_gap_eV": 2.05, "band_gap_with_spin_orbit_eV": 1.83, "magnetic_order": "ferromagnetic", "kind_of_order_is_decided_in_this_method": false}, "notes_on_the_results": {"notes": ["Both edges belong to the majority spin.", "The valence bands are as high at M, to within 0.01 eV.", "The gap with spin–orbit coupling is HSE06's, less the 0.21 eV that the coupling takes from the gap in r²SCAN+U on this structure.", "The remaining notes are on the crystal's structure and ground state.", "The magnetic order is undecided, since the lowest states are too close to rank with confidence."]}, "run_times": {"this_property": ["HSE06 single point with band energies (15 atoms, 36 k-points, bands at 3 k-points, spin-polarised): 1.9 min on 16 vCPUs (Intel Xeon)."]}}